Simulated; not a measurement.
{"formula": "MoRh2Pt", "space_group": "Ama2", "property": "electric field gradients and quadrupole couplings", "method": {"name": "r²SCAN", "program": "dft", "known_error": "These runs use's own PAW data, which differ from the ground state's."}, "notes": ["The gradients are for atoms at rest. Vzz is the tensor's principal value of largest size. A coupling is the size of eQVzz/h, for the isotope's tabulated quadrupole moment Q (Stone, IAEA, INDC(NDS)-0833, 2021). A site's number counts its element's sites in the structure's order.", "Spin–orbit coupling is left out, which can move the gradients at and beside Pt. In our tests it moved some heavy elements' by next to nothing, and Bi's in Bi₂Se₃ by over half.", "We haven't compared a gradient at Pt with measurement, so the known error doesn't cover it."], "caution": "Some of these results are doubtful; see the notes after them.", "values": {"sites": {"Mo": {"Vzz_1e21_V_per_m2": -2.55, "asymmetry": 0.71, "isotope": "95Mo", "quadrupole_coupling_size_MHz": 1.36, "highest_NQR_line_MHz": 0.377}, "Rh1": {"Vzz_1e21_V_per_m2": 0.94, "asymmetry": 0.13}, "Rh2": {"Vzz_1e21_V_per_m2": 0.83, "asymmetry": 0.54}, "Pt": {"Vzz_1e21_V_per_m2": 1.2, "asymmetry": 0.85, "Vzz_axis": "towards a neighbouring Mo"}}}, "structure": {"cell": {"a": 4.397, "b": 9.556, "c": 5.487}, "sites": [["Mo", "4b", 0.25, 0.1684, 0], ["Rh", "4b", 0.25, 0.1681, 0.4922], ["Rh", "4b", 0.25, 0.4182, 0.7469], ["Pt", "4b", 0.25, 0.4145, 0.2496]], "relaxed_in": "r²SCAN", "starting_structure": "a calculated one from the Open Quantum Materials Database"}, "ground_state": {"method": "r²SCAN", "program": "dft", "energy_above_hull_meV_per_atom": 26, "magnetic_order": "none"}, "notes_on_the_results": {"notes": ["By Löwdin's projections in the DFT code, Pt's d orbitals hold 8.83 electrons, and dxy + dx²−y² − (dxz + dyz)/2 − dz² is −0.01, with z along the axis of Vzz. These counts move charge from anions to cations, so they compare only between sites with like neighbours, and to about 0.03 electron. A positive imbalance makes Vzz more positive, but uneven p orbitals, which aren't counted, often outweigh it.", "The gradient at Pt is what is left of large parts that cancel.", "At Mo, Rh1 and Rh2, a coarser mesh of k-points may change the gradient by up to a quarter, or by 0.04 × 10²¹ V/m² where it is small.", "Where the asymmetry is near 1, Vzz's sign and axis say little."]}, "run_times": {"this_property": ["r²SCAN single point with electric field gradients (8 atoms, 3,510 k-points): 6.7 min on 4 vCPUs (Intel Xeon).", "r²SCAN single point with electric field gradients on a coarser k-mesh as a check (8 atoms, 1,728 k-points): 91 s on 4 vCPUs (Intel Xeon).", "r²SCAN single point (8 atoms, 768 k-points): 51 s on 4 vCPUs (AMD EPYC).", "Together these used 36 vCPU-minutes."]}}